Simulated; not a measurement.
{"formula": "Ag2CdGeTeSe3", "space_group": "Cm", "property": "point defect", "of": {"defect": "Se vacancy", "site": ["Se", "4b", 0.3644, 0.2721, 0.2451]}, "method": {"name": "DD-RSH-CAM supercell at one k-point, with the atoms held where r²SCAN+rVV10 left them after a search in PBEsol, and corrected for its size", "program": "VASP 6.6.1, with our DFT code for the band gap and the permittivities, and pydefect 0.10.1 for the correction", "known_error": "Seven anion vacancies' levels were 0.2 eV from measured ones on average."}, "notes": ["Those differ slightly, which adds to the error of any difference between the runs, and can by itself fail a check.", "The remaining notes are on the crystal's structure and ground state.", "r²SCAN+rVV10 puts Cu's and Ag's filled d levels too high, so such a compound's gap is typically 0.6 to 1.1 eV too narrow, and can close."], "caution": "Some of these results are doubtful; see the notes after them.", "values": {"host_band_gap_eV": 0.92, "stable_charges": null, "transition_levels": [{"charges": "+1/0", "above_valence_band_eV": null, "below_conduction_band_eV": null}]}, "structure": {"cell": {"a": 8.529, "b": 8.358, "c": 7.38, "beta": 124.12}, "sites": [["Ag", "4b", 0, 0.2287, 0], ["Cd", "2a", 0.4705, 0, 0.4801], ["Ge", "2a", 0.9653, 0, 0.4816], ["Te", "2a", 0.3313, 0, 0.7476], ["Se", "2a", 0.8499, 0, 0.7087], ["Se", "4b", 0.3644, 0.2721, 0.2451]], "relaxed_in": "r²SCAN+rVV10", "starting_structure": "a calculated one from the Open Quantum Materials Database"}, "ground_state": {"method": "r²SCAN+rVV10", "program": "our DFT code", "energy_above_hull_meV_per_atom": 40, "magnetic_order": "none"}, "notes_on_the_results": {"notes": ["Charges from +2 to 0 were calculated, in a supercell of 48 atoms whose images lie 11.2 Å apart. There, at one mean-value k-point, away from Γ, VASP relaxed nine defect structures with PBEsol, and then, with r²SCAN+rVV10, the best at each charge that the defect held. A relaxation stops, often at its first step in the second functional, once it is predicted to gain under 4 meV more in the first or 8 meV in the second, and that gain is counted. One that runs out of steps may have up to 50 meV left. The size correction (after Kumagai and Oba) uses a static permittivity of 10.6 to 11.8 by axis, from our DFT code's perturbation theory with r²SCAN. That functional gives this crystal a direct gap of only 0.20 eV, so the permittivity is a rough one, from a coarse k-mesh that avoids the points of high symmetry. Of two sites it is on the one that is lowest at a charge of +2, by 0.04 eV in PBEsol. Its other charges were started only there, and on another site its levels may differ.", "VASP then ran DD-RSH-CAM on three of the defect's structures and on the perfect cell, with the atoms held. Those are the states that were stable in r²SCAN or might become so, and the hybrid hasn't tested any other charge. The valence-band top is the perfect cell's highest level, moved by r²SCAN's step from its k-point to the true top, and the gap of 0.9 eV is DD-RSH-CAM's by our DFT code. These values leave out spin–orbit coupling, which narrows the ground state's gap by 0.05 eV. DD-RSH-CAM's share of exact exchange falls from 100% at short range to 10% at long range, which is the inverse of the crystal's electronic permittivity, and is half way between at 0.4 Å.", "A carrier is widely spread in the hybrid. In so small a cell its exchange with itself and the size correction then make its level too deep, so that isn't settled.", "As the Fermi level rises through the gap, the defect's charge seems to go from +1 to 0. (+1/0) isn't settled, and came out 0.22 eV above the valence-band top and 0.70 eV below the conduction-band bottom. No negative state was found to be stable in the gap.", "Counting from the valence-band top, the study from r²SCAN+rVV10's energies, in HSE06's gap of 0.7 eV, has no level in the gap.", "At a charge of +1, with one unpaired electron and 48% of the atoms' spin on one Te, one Ge and one Se, its nearest Ge (at first 2.39 Å away) moves about 0.3 Å inwards, its 2 nearest Ag (at first 2.60 to 2.64 Å away) move by 0.6 to 0.8 Å outwards, and its nearest Cd (at first 2.69 Å away) moves about 0.85 Å outwards. At a charge of 0, its nearest Ge (at first 2.39 Å away) moves about 0.5 Å inwards, its 2 nearest Ag (at first 2.60 to 2.64 Å away) move by 0.6 to 0.9 Å outwards, and its nearest Cd (at first 2.69 Å away) moves about 0.8 Å outwards.", "At a charge of +2, DD-RSH-CAM leaves a force of 0.9 eV/Å, net of any in the perfect cell, on an atom of a localised state that misses being stable by 0.08 eV, so that state might gain up to some tenths of an eV by relaxing. At a charge of +1 a carrier has a wide orbital, which in so small a cell gains up to 0.17 eV too much by exchange with itself, so it may be bound that much less.", "No run was made at a negative charge, since the search stops where PBEsol shows no level of the defect's own for more electrons, so such a state isn't ruled out."]}, "run_times": {"this_property": ["Our DFT code, r²SCAN DFPT permittivity and Born charges with their ground state (8 atoms, 180 k-points, further k-points of its own for the field's response): 2.2 min on 16 vCPUs (AMD EPYC).", "Our DFT code, RPA@r²SCAN dielectric matrix at one q-point with its ground state (8 atoms, 3 k-points, 908 empty bands, 150 eV screening cutoff): 26 s on 16 vCPUs (AMD EPYC).", "Our DFT code, DD-RSH-CAM single point, 2 runs (8 atoms, 75 k-points): 3.1 to 3.2 min each on 16 vCPUs (AMD EPYC).", "Our DFT code, DD-RSH-CAM's screened stand-in single point with band energies, 2 runs (8 atoms, 75 k-points): 2.5 min (bands at 1 k-point) and 3.1 min (bands at 5 k-points) on 16 vCPUs (AMD EPYC).", "Our DFT code, r²SCAN single point, 2 runs (8 atoms): 15 s (45 k-points) and 33 s (180 k-points) on 4 vCPUs (Intel Xeon).", "Our DFT code, r²SCAN single point with band energies (8 atoms, 96 k-points, bands at 194 k-points): 19 s on 16 vCPUs (AMD EPYC).", "Our DFT code, r²SCAN single point with band energies, 3 runs (8 atoms): from 17 s (96 k-points, bands at 5 k-points) to 20 s (100 k-points, bands at 4 k-points) on 4 vCPUs, summing to 56 s.", "Our DFT code, HSE06 single point with band energies, 2 runs (8 atoms, 75 k-points): 2.3 min (bands at 1 k-point) and 3.0 min (bands at 5 k-points) on 16 vCPUs (AMD EPYC).", "Our DFT code, HSE06 single point (8 atoms, 75 k-points): 2.0 min on 16 vCPUs (AMD EPYC).", "Our DFT code, r²SCAN DFPT permittivity and Born charges with their ground state (8 atoms, 36 k-points): 2.0 min on 16 vCPUs (AMD EPYC).", "Our DFT code, r²SCAN DFPT Γ-point phonons with their ground state (8 atoms, 36 k-points): 11 min on 16 vCPUs (AMD EPYC).", "pydefect, finite-size charge corrections, 9 runs: 2 to 3 s each on 4 vCPUs, summing to 20 s.", "Its runs, timed or not, include those on the perfect crystal, and the semilocal search for the defect's structures."]}}